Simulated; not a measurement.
{"formula": "SrGa2As2", "space_group": "P2/m", "property": "point defect", "of": {"defect": "Te on As's site", "site": ["As", "2n", 0.2594, 0.5, 0.5343]}, "method": {"name": "r²SCAN supercell at one k-point, searched from several starting structures in PBEsol, corrected for its size, and set against HSE06's band edges", "program": "VASP 6.6.1, with our DFT code for the band edges and the permittivity, and pydefect 0.10.1 for the correction"}, "notes": ["Only the nearest neighbours are listed, so longer bonds may be left out."], "values": {"host_band_gap_eV": 0.83, "stable_charges": [1, 0], "transition_levels": [{"charges": "+1/0", "above_valence_band_eV": 0.82, "below_conduction_band_eV": 0.01, "kind": "shallow donor"}], "formation_energy_with_fermi_level_at_valence_band_top_eV": {"+1": 1.11, "0": 1.93, "-1": 2.81}, "formation_energy_with_fermi_level_in_mid_gap_eV": 1.53, "growth_for_these_energies": {"favours_the_defect": "most", "chemical_potentials_from_elements_at_0_K_eV": {"Te": -1.95, "As": -0.84}, "in_equilibrium_with": ["solid GaAs from the Materials Project", "solid SrGa₄ from the Materials Project", "solid SrTe from the Materials Project"]}}, "structure": {"cell": {"a": 9.621, "b": 4.056, "c": 12.559, "beta": 95.84}, "sites": [["Sr", "1a", 0, 0, 0], ["Sr", "1g", 0.5, 0, 0.5], ["Sr", "2n", 0.2011, 0.5, 0.2758], ["Ga", "2m", 0.1077, 0, 0.5633], ["Ga", "2m", 0.4, 0, 0.0533], ["Ga", "2n", 0.196, 0.5, 0.8238], ["Ga", "2n", 0.3932, 0.5, 0.7198], ["As", "2m", 0.0522, 0, 0.7576], ["As", "2m", 0.4504, 0, 0.2536], ["As", "2n", 0.244, 0.5, 0.0236], ["As", "2n", 0.2594, 0.5, 0.5343]], "relaxed_in": "r²SCAN", "starting_structure": "a calculated one from the Materials Project"}, "ground_state": {"method": "r²SCAN", "program": "our DFT code", "energy_above_hull_meV_per_atom": 0, "magnetic_order": "none"}, "notes_on_the_results": {"notes": ["Charges from +1 to −1 were calculated, in a supercell of 60 atoms whose images lie 9.6 Å apart. There, at one mean-value k-point, away from Γ, VASP relaxed 13 defect structures with PBEsol, and then, with r²SCAN, the best at each charge that the defect held. A relaxation stops, often at its first step in the second functional, once it is predicted to gain under 4 meV more in the first or 8 meV in the second, and that gain is counted. One that runs out of steps may have up to 50 meV left. The size correction (after Kumagai and Oba) uses a static permittivity of 16.7 to 18.6 by axis. Of three sites it is on the one that is lowest at a charge of +1, by 0.12 and 0.12 eV in PBEsol. Its other charges were started only there, and on another site its levels may differ. Of the four sites that As has, only three were calculated.", "Aligned by the mean electrostatic potential, HSE06's valence-band top lies 0.13 eV below r²SCAN's, and its conduction-band bottom 0.13 eV above r²SCAN's, whose gap is 0.57 eV with the supercell's settings. Unless it is said below, a deep level stays put while those edges move, so its depth changes by that edge's shift.", "The level (+1/0) is shallow: no deeper state of its electron was found by a search that began in PBEsol, and a hydrogen-like model with a calculated band mass of 0.16 free-electron masses binds it by under 0.01 eV. No negative state was found to be stable in the gap (though the crossing (+1/−1) lies only 0.02 eV inside the conduction band).", "At a charge of +1, it has 3 Ga at 2.77 to 2.81 Å and 3 Sr at 3.29 to 3.36 Å, where As had 3 Ga at 2.55 Å and 3 Sr at 3.14 to 3.24 Å.", "At a charge of −1 it or the atoms near it can rearrange, but the best such structure that was found misses being stable by 0.05 eV where it comes nearest: it has 3 Ga at 2.73 to 3.21 Å and 1 Sr at 3.08 Å, where As had 3 Ga at 2.55 Å and 1 Sr at 3.24 Å, and lies 0.8 Å off the site.", "The remaining notes are on the crystal's structure and ground state.", "At its size, the gap in r²SCAN is typically 20 to 40% too narrow, by our tests, and can be under half the real one."], "on_the_method": {"known_error": "Twenty donors' levels were 0.15 eV from measured ones on average, but the seven deeper than 0.1 eV were 0.4 off and the worst 1.4; formation energies were 0.5 eV off for Schottky and Frenkel pairs, nearly all in halides, and a like calculation of neutral oxygen vacancies was 0.8 eV off."}}, "run_times": {"this_property": ["Our DFT code, r²SCAN single point (20 atoms, 24 k-points): 19 s on 4 vCPUs (Intel Xeon 6975P-C).", "Our DFT code, HSE06 single point with band energies (20 atoms, 36 k-points, bands at 2 k-points): 31 min on 32 vCPUs (AMD EPYC).", "Our DFT code, r²SCAN single point with band energies (20 atoms, 48 k-points, bands at 4 k-points): 12 s on 16 vCPUs (AMD EPYC).", "Our DFT code, r²SCAN DFPT Γ-point phonons, permittivity and Born charges with their ground state (20 atoms, 84 k-points, further k-points of its own for the field's response): 9.8 min on 16 vCPUs (AMD EPYC).", "pydefect, finite-size charge corrections, 12 runs: 2 s each on 4 vCPUs, summing to 24 s.", "Its runs, timed or not, include those on the perfect crystal, and any on an element, but not those behind its hull of competing phases."]}}